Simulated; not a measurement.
{"step": "HfCp2Cl* → HfCp2* + Cl*", "abbreviations": {"Cp": "cyclopentadienyl, C5H5"}, "face": "HfSi(210)", "about": "Part of a network of reactions for the thermal atomic layer deposition of HfSi on itself. The slab was cut from the crystal at rev-vdW-DF2's lattice (a = 6.878, b = 3.778, c = 5.234 Å), and is 6.0 Å thick, with its lowest 42% of atoms held and Si outermost. In rev-vdW-DF2 it had the lowest surface energy of 39 endings of 9 low-index faces that aren't polar, each in its smallest cell, at chemical potentials midway between those of the film's equilibria with its two neighbouring solids. In rev-vdW-DF2's tests of this slab with Cl, CO and an adatom, a finer k-mesh than the energies' moved an energy of adsorption by up to 0.004 eV (0.2%), a wider cell (where the site was the same) by 0.009 eV (0.5%), and more held layers by 0.07 eV (4.1%), where the percentages are of those energies' mean size.", "method": "Plane-wave PAW DFT in our DFT code. rev-vdW-DF2 made the structures and vibrations, from starts that learned potentials proposed, and r²SCAN+rVV10, optB88-vdW and RPBE are single points on those structures. optB88-vdW is close kin to rev-vdW-DF2, so their agreement shows little, and RPBE has no dispersion, so it binds large fragments too weakly. A star marks what is adsorbed. Each fragment is alone in its cell on a clean face, where a film that grows is crowded and rough. Energies are electronic, with no zero-point energy unless they say so. The slab is Hf48Si48, with its lowest 40 atoms held, in a cell of 2.14 nm² by 25 Å, with a dipole correction. Its k-mesh is 2×2 shifted for structures and 2×2 shifted for energies, which are extrapolated from a Gaussian smearing of 0.2 eV. Each energy had a search for lower electronic states. rev-vdW-DF2's also tested for a magnet, and the other methods have spin only where it found one. Wavenumbers are with the slab held still, so by the reduced mass the stretch of a bond to one of its atoms is too low, by up to about half where that atom is much the lighter. Reactants and products are each at their lowest found, and apart, from runs that aren't among those timed here. Atoms count as bonded within 1.22 times the sum of their covalent radii plus 0.1 Å, and hollows of different stacking aren't told apart.", "search": "The learned potential PET-MAD began 18 scans and 40 guesses with the bonds half made, and refined the lowest, which it also tried at 24 other places. Another learned potential climbed from 32 copies of the lowest tops. DFT tried 4 of the lowest paths, and a lower one may exist. Moves between sites and conformers are taken to be faster than the step. One calculator jumped between all these structures, which is the likely cause of any warning on its trajectory's energy.", "known_errors": ["Against 15 barriers of small molecules on Ru, Rh, Ir and NiAl, derived from measurements (three are those of functionals that match molecular beams, one of them RPBE), the mean absolute error was 0.41 eV (46% of the mean size) in rev-vdW-DF2, 0.50 (55%) in r²SCAN+rVV10, 0.35 (39%) in optB88-vdW and 0.16 (18%) in RPBE. On average rev-vdW-DF2 put the 7 from the gas 0.56 eV (77%) too low, the 5 splittings on the surface 0.29 eV (31%) too low and the 3 recombinations 0.28 eV (22%) too high. In rev-vdW-DF2, 29 differences between them of over 0.2 eV (0.87 on average) were 58% off, and 86% had the right sign. So rev-vdW-DF2 missed our pass mark (0.2 eV and 25%, with differences under 50% off and 85% right in sign). RPBE met it. Trends between faces are barely tested. No measured case had a halogen, a precursor or a large ligand, or was on Mo or a silicide.", "In all 26 whole reactions that were checked against tabulated enthalpies (of metal halides, carbonyls and RuO₄), all four methods put the way from the gaseous precursor to the film too far uphill, by a mean 1.6 to 1.9 eV a molecule (47% to 57% of the mean size). Their spread doesn't show this error, and how it's shared among the steps is unknown.", "A random 162 steps were searched again on PET-MAD alone, about three times as hard and from another seed. In rev-vdW-DF2 its top was over 0.1 eV lower (about 14% of a typical barrier) in 24, and that much higher in 11. Only 10 of the lower ones were converged saddles that lead to the products, and those were at most 0.5 eV lower.", "As a test of the program alone, VASP made r²SCAN+rVV10 single points on the same structures for 1099 steps of smaller fragments without spin. Its barriers differed from our DFT code's by a mean 0.004 eV (0.6% of their mean size), and by at most 0.03."], "outcome": "The top is a saddle that was converged on DFT's forces, with a negative curvature along its mode. DFT relaxations from its two sides gave the structures before and after it. Those could stop at 0.05 eV/Å, so either may be a shelf and no true minimum.", "top_above_the_reactants_eV": {"rev-vdW-DF2": 0.68, "r²SCAN+rVV10": 0.69, "optB88-vdW": 0.62, "RPBE": 0.35, "range": "0.34 eV, 58% of their mean size (0.07 eV without RPBE)"}, "reaction_energy_eV": {"rev-vdW-DF2": 0.74, "r²SCAN+rVV10": 0.81, "optB88-vdW": 0.74, "RPBE": 0.47, "range": "0.34 eV, 49% of their mean size (0.07 eV without RPBE)", "signs": "agree"}, "rates": {"about": "By transition-state theory, at kT/h over the highest in free energy of the top and the two sides, with no tunnelling, diffusion or count of equivalent paths. Where two fragments meet, a constant is per site, and is to be multiplied by both coverages. The adsorbate's atoms vibrate harmonically on a rigid slab, with imaginary modes and those under 50 cm⁻¹ raised to that, which understates the entropy of what is loosely bound.", "°C": [200, 300, 400], "forward": {"rev-vdW-DF2_zero_point_change_to_the_top_eV": 0.02, "rev-vdW-DF2_prefactor_over_the_top_at_300_°C_per_s": "5.1e+12", "log10_rate_constant_per_s": {"rev-vdW-DF2": [5.3, 6.6, 7.5], "r²SCAN+rVV10": [4.6, 6.2, 7.3], "optB88-vdW": [5.3, 6.8, 7.9], "RPBE": [8.2, 9.2, 9.9], "range": [3.6, 3.0, 2.6], "range_without_RPBE": [0.7, 0.6, 0.6]}}, "backward": {"rev-vdW-DF2_zero_point_change_to_the_top_eV": 0.01, "rev-vdW-DF2_prefactor_over_the_top_at_300_°C_per_s": "2.2e+12", "log10_rate_constant_per_s": {"rev-vdW-DF2": [12.9, 12.8, 12.7], "r²SCAN+rVV10": [13.0, 13.1, 13.1], "optB88-vdW": [13.0, 13.1, 13.1], "RPBE": [13.0, 13.1, 13.1], "range": [0.1, 0.3, 0.4], "range_without_RPBE": [0.1, 0.3, 0.4]}}}, "in_rev-vdW-DF2": {"apart": {"HfCp2Cl*": "Hf to 3 Hf and 2 Si; C to 1 Hf (×3); H to 1 Hf; Cl to 1 Hf", "HfCp2*": "Hf to 2 Hf and 2 Si; C to 1 Hf (×2); H to 1 Hf (×2)", "Cl*": "Cl to 1 Hf"}, "along_the_path": {"before": {"eV_against_the_top_on_the_structures_mesh": -0.5, "parting_Hf1–Cl22_Å": 2.48, "bonded": "Hf to 2 Hf and 1 Si; C to 1 Hf (×2); H to 1 Hf (×2); Cl to 1 Hf"}, "top": {"eV_against_the_top_on_the_structures_mesh": 0.0, "parting_Hf1–Cl22_Å": 3.58, "bonded": "Hf to 2 Hf and 1 Si; C to 1 Hf; H to 1 Hf (×2); Cl to 1 Hf"}, "after": {"eV_against_the_top_on_the_structures_mesh": -0.05, "parting_Hf1–Cl22_Å": 4.36, "bonded": "Hf to 2 Hf and 1 Si; C to 1 Hf; H to 1 Hf (×2); Cl to 1 Hf"}}, "at_the_top": {"bonds_to_the_slab_Å": {"Hf1–Si(s)": [2.69], "Hf1–Hf(s)": [3.46, 3.55], "C10–Hf(s)": [2.54], "H11–Hf(s)": [2.15], "H21–Hf(s)": [2.29], "Cl22–Hf(s)": [2.48]}, "own_bonds_Å": {"Hf1–C2": 2.53, "Hf1–C4": 2.49, "C2–C4": 1.4, "Hf1–C6": 2.47, "C4–C6": 1.44, "Hf1–C8": 2.52, "C6–C8": 1.41, "Hf1–C10": 2.51, "C2–C10": 1.44, "C8–C10": 1.44, "Hf1–C12": 2.54, "Hf1–C14": 2.49, "C12–C14": 1.42, "Hf1–C16": 2.46, "C14–C16": 1.42, "Hf1–C18": 2.53, "C16–C18": 1.42, "Hf1–C20": 2.59, "C12–C20": 1.42, "C18–C20": 1.42}, "bader_charge_e": -0.21, "bader_charges_e": {"Hf1": 1.66, "C2": -0.13, "C4": -0.14, "C6": -0.15, "C8": -0.15, "C10": -0.34, "C12": -0.16, "C14": -0.13, "C16": -0.17, "C18": -0.16, "C20": -0.18, "Cl22": -0.69}, "work_function_eV": {"clean": 4.4, "with_it": 3.77}, "d_band_centre_of_the_bonded_atoms_when_clean_eV": 1.39, "largest_move_of_a_slab_atom_Å": 0.3, "wavenumbers_cm-1": "60i 36 42 66 71 85 93 103 120 127 178 230 241 245 255 273 288 298 575 585 588 595 760 773 791 801 810 812 818 824 832 860 888 889 902 925 966 972 1014 1033 1036 1049 1055 1090 1121 1151 1211 1223 1313 1351 1358 1369 1402 1406 1414 1426 2624 2884 3119 3127 3136 3138 3142 3145 3154 3166", "structure_Å": "Hf1 0.00 0.00 2.31; C2 -1.93 -1.45 3.05; H3 -1.89 -2.52 2.85; C4 -1.43 -0.79 4.19; H5 -0.94 -1.27 5.03; C6 -1.67 0.62 4.03; H7 -1.44 1.39 4.76; C8 -2.33 0.82 2.80; H9 -2.71 1.77 2.42; C10 -2.46 -0.46 2.16; H11 -3.33 -0.70 1.48; C12 1.51 1.75 3.37; H13 1.23 2.80 3.39; C14 1.21 0.77 4.35; H15 0.66 0.94 5.27; C16 1.78 -0.47 3.94; H17 1.74 -1.42 4.47; C18 2.48 -0.24 2.72; H19 3.06 -0.98 2.17; C20 2.33 1.13 2.38; H21 2.98 1.66 1.67; Cl22 0.89 -3.47 2.21; Hf(s) 1.01 -0.87 -0.88; Hf(s) -2.27 -0.51 -0.37; Si(s) -0.38 1.37 0.03; Hf(s) 2.21 2.21 -0.42; Hf(s) 1.39 -4.10 -0.14"}}, "notes": ["Whatever has over nine atoms other than H is in a wider cell than the rest. Each energy is taken against its own cell's clean slab.", "In rev-vdW-DF2, r²SCAN+rVV10, optB88-vdW, RPBE the top lies below the reactants or the products, so the barrier is only the rise to the higher of those."], "run_times": ["a search for a fragment's poses with the learned potential PET-MAD (118 atoms): 1,170 s on 16 vCPUs (AMD EPYC).", "a search for a step's saddles with the learned potential PET-MAD (118 atoms): 910 s on 16 vCPUs (Intel Xeon).", "rev-vdW-DF2 search for a saddle and its ends in our DFT code, with the learned potential PET-MAD choosing the steps, 2 runs (118 atoms): 2,695 to 3,736 s each on 16 vCPUs (AMD EPYC, Intel Xeon).", "rev-vdW-DF2 relaxation of a slab in our DFT code (96 atoms): 89 s on 16 vCPUs (AMD EPYC).", "rev-vdW-DF2 single point on a slab in our DFT code, with a search for lower electronic states, 3 runs (96 to 118 atoms): 130 to 501 s each on 16 vCPUs (AMD EPYC, Intel Xeon).", "r²SCAN+rVV10 single point on a slab in our DFT code, with a search for lower electronic states, 2 runs (96 to 118 atoms): 327 to 508 s each on 16 vCPUs (Intel Xeon).", "optB88-vdW single point on a slab in our DFT code, with a search for lower electronic states, 2 runs (96 to 118 atoms): 95 to 138 s each on 16 vCPUs (AMD EPYC, Intel Xeon).", "RPBE single point on a slab in our DFT code, with a search for lower electronic states, 2 runs (96 to 118 atoms): 66 to 142 s each on 16 vCPUs (AMD EPYC, Intel Xeon).", "searches for saddles and their ends with a learned potential, and not DFT (118 atoms): 33 s on one shared H100.", "rev-vdW-DF2 force constants of an adsorbate by finite differences in our DFT code, 4 runs (118 atoms): 1,281 to 2,324 s each on 16 vCPUs (AMD EPYC)."]}